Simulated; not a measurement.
{"formula": "Mg4P6N12Se", "space_group": "I-43m", "property": "Seebeck coefficient against doping and temperature", "of": {"carriers": "electrons"}, "method": {"name": "Boltzmann equation at a constant relaxation time, on r²SCAN's bands with spin–orbit coupling", "program": "The DFT code and BoltzTraP2 26.3.1", "known_error": "In our only tests with gaps over 1 eV in r²SCAN, on three oxides and TiCoSb, whose gaps reach 2.2 eV, it fell short of all 14 measured coefficients, typically by a third."}, "notes": ["BoltzTraP2 interpolated the bands from 43 k-points that symmetry leaves distinct, and misses further points near the edges by about 2 meV.", "Each mass is that of one parabolic band with as many electrons and the same conductivity or Seebeck coefficient.", "While one sign of carrier conducts, the coefficient depends on how the relaxation time changes with energy, and not on its length. The second set of values has scattering in proportion to the density of states, which in doped crystals missed measurements by more, nearly always falling short, and sometimes had the wrong sign.", "Doping only moves the Fermi level in the static crystal's bands, which is crude at 10²¹ per cm³. Phonon drag and polarons are left out, and whether the crystal can be so doped or so heated isn't calculated.", "The remaining notes are on the crystal's structure and ground state.", "The gap in r²SCAN is typically 20 to 30% too narrow, by our tests."], "caution": "Some of these results are doubtful; see the notes after them.", "structure": {"cell": {"a": 8.331}, "sites": [["Mg", "8c", 0.177, 0.177, 0.177], ["P", "12d", 0.25, 0.5, 0], ["N", "24g", 0.1436, 0.1436, 0.4202], ["Se", "2a", 0, 0, 0]], "relaxed_in": "r²SCAN", "starting_structure": "a guess, made by putting other elements into another crystal's structure, and relaxing or resizing it with learned potentials"}, "values": {"net_doping_per_cm3": [1e+18, 1e+19, 1e+20, 1e+21], "seebeck_coefficient_microvolt_per_K": {"300 K": [-395, -205, -65, null], "600 K": [-486, -291, -119, null], "900 K": [-542, -345, -164, null]}, "seebeck_coefficient_with_scattering_by_density_of_states_microvolt_per_K": {"300 K": [-344, -160, -37, null], "600 K": [-433, -239, -75, null], "900 K": [-483, -287, -108, null]}, "conductivity_over_relaxation_time_1e18_per_ohm_m_s": {"300 K": [0.058, 0.58, 5.3, null], "600 K": [0.055, 0.55, 5.1, null], "900 K": [0.051, 0.51, 4.8, null]}, "fermi_level_above_the_conduction_band_bottom_eV": {"300 K": [-0.05, 0.02, 0.16, null], "600 K": [-0.16, -0.04, 0.14, null], "900 K": [-0.3, -0.11, 0.11, null]}, "conductivity_mass_in_electron_masses": {"300 K": [0.48, 0.49, 0.53, null], "600 K": [0.51, 0.51, 0.55, null], "900 K": [0.55, 0.55, 0.59, null]}, "seebeck_mass_in_electron_masses": {"300 K": [0.46, 0.47, 0.48, null], "600 K": [0.47, 0.47, 0.48, null], "900 K": [0.48, 0.49, 0.5, null]}, "highest_power_factor_over_relaxation_time_1e10_W_per_m_K2_s": {"300 K": 2.8, "600 K": 7.4, "900 K": 17}, "doping_at_that_power_factor_per_cm3": {"300 K": 3e+19, "600 K": 7e+19, "900 K": 1e+21}, "seebeck_coefficient_at_that_power_factor_microvolt_per_K": {"300 K": -136, "600 K": -141, "900 K": -78}, "with_a_coefficient_of_at_least_100_microvolt_per_K": {"highest_power_factor_over_relaxation_time_1e10_W_per_m_K2_s": {"900 K": 13}, "doping_at_that_power_factor_per_cm3": {"900 K": 2e+20}, "seebeck_coefficient_at_that_power_factor_microvolt_per_K": {"900 K": -134}}, "gap_of_these_bands_eV": 5.52}, "ground_state": {"method": "r²SCAN", "program": "dft", "energy_above_hull_meV_per_atom": 0, "magnetic_order": "none"}, "notes_on_the_results": {"notes": ["The bands have a gap of 5.52 eV, against a gap of 5.55 eV without spin–orbit coupling.", "Within 0.3 eV of their bottom, the conduction bands have minima at Γ (one valley).", "A null Seebeck coefficient at one doping is where the Fermi level would lie over 0.5 eV beyond the gap, which wasn't calculated.", "The highest power factor is sought among the dopings of 10¹⁷ to 10²¹ per cm³ that give the coefficient the carriers' own sign, and leave the Fermi level within 0.5 eV of the gap. At 900 K it is still rising at one of those limits. At 900 K its coefficient is under 100 μV/K in size, so the carriers' own conduction of heat would leave a poor thermoelectric."]}, "run_times": {"this_property": ["r²SCAN+SOC single point with band energies, 3 runs (23 atoms, 32 k-points): from 14 s (bands at 8 k-points) to 38 s (bands at 57 k-points) on 16 vCPUs (AMD EPYC), summing to 68 s.", "BoltzTraP2, band interpolation and Boltzmann transport (23 atoms, 32 bands, 43 irreducible k-points): 10 s on 4 vCPUs (Intel Xeon).", "BoltzTraP2, band interpolation and search for valleys (23 atoms, 32 bands, 43 irreducible k-points): 2 s on 4 vCPUs (Intel Xeon).", "Together these used 19 vCPU-minutes."]}}